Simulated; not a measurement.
{"formula": "Ba3Sr3Bi2N2", "space_group": "P6_3/mmc", "property": "phonon spectrum", "method": {"name": "harmonic phonons by finite displacements in r²SCAN+rVV10", "program": "The DFT code for the forces and phonopy 4.13 for the interpolation, with our own scripts for the force constants and sums", "known_error": "In our tests of r²SCAN on insulators without moments, the highest optical frequency at Γ, without any longitudinal shift, was typically 1.3% from the measured one (91 crystals) and the entropy at 298 K 1.2% (62), with nine in ten within about 6 and 4%, but one soft polar mode was 30% too low."}, "notes": ["The force constants are from frozen waves at 4 distinct wavevectors, on a superlattice that is at least 14 Å across.", "The LO–TO splitting is from Born charges and ε∞ found by perturbation theory with r²SCAN.", "The sums over the modes are given whether or not the crystal survives to each temperature, and leave out anharmonicity and thermal expansion.", "An instability between the calculated wavevectors could be missed, as could a weak one to a uniform strain.", "The Debye temperature is that of a Debye spectrum with the same mean frequency, and can lie far from the usual one, which rests on the sound waves.", "The dispersion's lines are in the reciprocal axes of the conventional cell, and run from Γ up to the wave that doubles the primitive cell. A point with * is interpolated, which is least sure for the lowest branches, and can make a real mode imaginary. At ζ = 0 the longitudinal modes have their shift for that direction.", "The vibrations are calculated without spin–orbit coupling, which can shift them with such heavy atoms.", "The remaining notes are on the crystal's structure and ground state.", "The ground state's two gaps alone don't show whether spin–orbit coupling has inverted the bands.", "Without spin–orbit coupling, the gap in r²SCAN+rVV10 of a compound of Pb, Bi or Po can be far wider than the real one, as it is in PbTe and Bi₂Te₃.", "With spin–orbit coupling a gap in r²SCAN+rVV10 is usually too narrow, unless the bands are inverted, so it needn't be nearer the real one than the gap without."], "structure": {"cell": {"a": 7.496, "c": 12.632}, "sites": [["Ba", "6h", 0.8261, 0.6522, 0.25], ["Sr", "6g", 0.5, 0, 0], ["Bi", "2a", 0, 0, 0], ["Bi", "2c", "1/3", "2/3", 0.25], ["N", "4f", "1/3", "2/3", 0.6143]], "relaxed_in": "r²SCAN+rVV10", "starting_structure": "a calculated one from the Materials Project"}, "values": {"has_imaginary_modes": false, "highest_frequency_cm-1": 409, "optical_frequencies_at_gamma_cm-1": [15, 15, 33, 41, 41, 45, 45, 49, 51, 51, 54, 54, 57, 60, 60, 62, 66, 66, 70, 70, 73, 73, 73, 73, 73, 73, 88, 88, 97, 97, 103, 106, 106, 107, 113, 113, 119, 135, 138, 138, 139, 139, 142, 186, 189, 232, 234, 234, 287, 287, 320, 320, 347, 360, 360, 380, 409], "frequencies_at_zone_boundary_cm-1": {"A": [23, 23, 23, 23, 39, 39, 39, 39, 40, 40, 43, 43, 57, 57, 57, 57, 57, 57, 63, 63, 71, 71, 71, 71, 73, 73, 73, 73, 82, 82, 91, 91, 91, 91, 112, 112, 112, 112, 120, 120, 137, 137, 138, 138, 138, 138, 189, 189, 257, 257, 257, 257, 342, 342, 345, 345, 345, 345, 396, 396], "M": [31, 35, 39, 45, 46, 49, 50, 50, 53, 56, 57, 57, 57, 59, 60, 60, 61, 66, 66, 68, 71, 71, 72, 72, 79, 79, 82, 82, 85, 89, 94, 95, 97, 98, 98, 98, 106, 116, 121, 123, 124, 124, 132, 135, 152, 157, 172, 178, 241, 243, 246, 296, 311, 318, 320, 322, 345, 354, 395, 404], "L": [32, 32, 45, 45, 47, 47, 48, 48, 52, 52, 58, 58, 59, 59, 60, 60, 65, 65, 66, 66, 70, 70, 74, 74, 82, 82, 84, 84, 87, 87, 92, 92, 98, 98, 100, 100, 107, 107, 121, 121, 124, 124, 134, 134, 155, 155, 174, 174, 262, 262, 269, 269, 280, 280, 335, 335, 373, 373, 384, 384]}, "dispersion_cm-1": {"(ζ, 0, 0)": {"ζ = 0": [0, 0, 0, 15, 15, 33, 41, 41, 45, 45, 49, 51, 51, 54, 54, 57, 60, 62, 66, 66, 66, 70, 73, 73, 73, 73, 73, 73, 78, 88, 94, 97, 97, 103, 106, 106, 107, 113, 113, 119, 135, 138, 138, 139, 139, 142, 186, 189, 232, 234, 234, 287, 320, 320, 347, 360, 360, 364, 380, 409], "ζ = 1/4*": [25, 25, 26, 36, 40, 43, 45, 48, 50, 51, 51, 53, 54, 56, 58, 58, 60, 63, 63, 67, 69, 72, 72, 73, 75, 75, 75, 80, 83, 85, 87, 94, 98, 100, 102, 108, 112, 114, 117, 117, 130, 131, 136, 136, 144, 150, 181, 184, 237, 239, 242, 291, 316, 316, 333, 338, 352, 361, 393, 405], "ζ = 1/2": [31, 35, 39, 45, 46, 49, 50, 50, 53, 56, 57, 57, 57, 59, 60, 60, 61, 66, 66, 68, 71, 71, 72, 72, 79, 79, 82, 82, 85, 89, 94, 95, 97, 98, 98, 98, 106, 116, 121, 123, 124, 124, 132, 135, 152, 157, 172, 178, 241, 243, 246, 296, 311, 318, 320, 322, 345, 354, 395, 404]}, "(ζ, ζ, 0)": {"ζ = 0": [0, 0, 0, 15, 15, 33, 41, 41, 45, 45, 49, 51, 51, 54, 54, 57, 60, 62, 66, 66, 66, 70, 73, 73, 73, 73, 73, 73, 78, 88, 94, 97, 97, 103, 106, 106, 107, 113, 113, 119, 135, 138, 138, 139, 139, 142, 186, 189, 232, 234, 234, 287, 320, 320, 347, 360, 360, 364, 380, 409], "ζ = 1/3*": [40, 40, 47, 48, 48, 48, 48, 51, 58, 58, 58, 59, 60, 60, 62, 62, 63, 64, 64, 65, 65, 73, 73, 76, 76, 77, 77, 78, 84, 84, 87, 87, 102, 105, 105, 106, 113, 117, 117, 120, 120, 125, 130, 132, 163, 163, 168, 168, 243, 243, 243, 296, 315, 318, 318, 325, 325, 374, 394, 394], "ζ = 1/2": [31, 35, 39, 45, 46, 49, 50, 50, 53, 56, 57, 57, 57, 59, 60, 60, 61, 66, 66, 68, 71, 71, 72, 72, 79, 79, 82, 82, 85, 89, 94, 95, 97, 98, 98, 98, 106, 116, 121, 123, 124, 124, 132, 135, 152, 157, 172, 178, 241, 243, 246, 296, 311, 318, 320, 322, 345, 354, 395, 404]}, "(0, 0, ζ)": {"ζ = 0": [0, 0, 0, 15, 15, 33, 41, 41, 45, 45, 49, 51, 54, 54, 55, 57, 60, 60, 62, 66, 70, 70, 73, 73, 73, 73, 73, 73, 77, 88, 88, 97, 97, 103, 106, 106, 107, 113, 113, 119, 135, 138, 138, 139, 139, 142, 189, 189, 234, 234, 287, 287, 320, 320, 339, 347, 360, 360, 380, 409], "ζ = 1/4*": [14, 14, 20, 20, 25, 35, 40, 40, 43, 43, 46, 50, 55, 55, 56, 59, 59, 59, 60, 65, 70, 70, 72, 72, 73, 73, 73, 73, 78, 89, 89, 92, 94, 94, 108, 108, 113, 113, 115, 120, 136, 138, 138, 139, 139, 140, 189, 189, 241, 241, 276, 276, 330, 330, 340, 345, 356, 356, 385, 405], "ζ = 1/2": [23, 23, 23, 23, 39, 39, 39, 39, 40, 40, 43, 43, 57, 57, 57, 57, 57, 57, 63, 63, 71, 71, 71, 71, 73, 73, 73, 73, 82, 82, 91, 91, 91, 91, 112, 112, 112, 112, 120, 120, 137, 137, 138, 138, 138, 138, 189, 189, 257, 257, 257, 257, 342, 342, 345, 345, 345, 345, 396, 396]}}, "density_of_states": {"bin_width_cm-1": 25, "percent_of_modes": [1, 13, 28, 15, 12, 7, 3, 2, 0, 3, 3, 2, 3, 3, 3, 3, 1]}, "mean_frequency_cm-1": 131, "mean_frequency_by_element_cm-1": {"Ba": 86, "Sr": 101, "Bi": 60, "N": 313}, "debye_temperature_of_the_mean_frequency_K": 251, "widest_gap_cm-1": 43, "branch_groups": [{"branches": 48, "range_cm-1": [0, 189], "kinetic_energy_percent": {"Ba": 37, "Sr": 37, "Bi": 25}}, {"branches": 12, "range_cm-1": [232, 409], "kinetic_energy_percent": {"N": 98}}], "zero_point_energy_meV_per_atom": 24.3, "vibrational_free_energy_meV_per_atom": {"50 K": 23, "100 K": 15, "200 K": -14, "298 K": -53, "600 K": -219, "1000 K": -498}, "vibrational_entropy_J_per_K_mol_atoms": {"50 K": 8.9, "100 K": 19.9, "200 K": 34.3, "298 K": 43.5, "600 K": 60.5, "1000 K": 73.1}, "isochoric_heat_capacity_J_per_K_mol_atoms": {"50 K": 12.8, "100 K": 18.6, "200 K": 22.5, "298 K": 23.7, "600 K": 24.6, "1000 K": 24.8}, "isochoric_specific_heat_at_298_K_J_per_g_K": 0.212, "mean_on_site_force_constant_N_per_m": {"Ba": 71, "Sr": 64, "Bi": 47, "N": 84}, "rms_displacement_along_one_axis_at_298_K_Å": {"Ba": 0.112, "Sr": 0.137, "Bi": 0.109, "N": 0.099}, "rms_displacement_along_one_axis_at_0_K_Å": {"Ba": 0.041, "Sr": 0.05, "Bi": 0.038, "N": 0.065}, "rms_displacement_by_axis_at_298_K_Å": {"Ba": {"c": 0.124, "perpendicular to c": 0.106}, "Sr": {"c": 0.133, "perpendicular to c": 0.139}, "Bi": {"c": 0.115, "perpendicular to c": 0.106}, "N": {"c": 0.093, "perpendicular to c": 0.101}}}, "ground_state": {"method": "r²SCAN+rVV10", "program": "dft", "energy_above_hull_meV_per_atom": 11, "magnetic_order": "none"}, "notes_on_the_results": {"notes": ["The optical frequencies at Γ are without the shift of the longitudinal modes, which takes none above the highest.", "The zone's boundary is listed only where a wave doubles the cell. The softest mode there has 52% of its kinetic energy on Sr, 23% on Bi and 23% on Ba, and moves the atoms mostly perpendicular to c. Sr moves furthest."]}, "run_times": {"this_property": ["r²SCAN+rVV10 single point, 36 runs: from 16 s (20 atoms, 144 k-points) to 6.1 min (40 atoms, 72 k-points) on 16 vCPUs, summing to 87 min.", "r²SCAN DFPT permittivity and Born charges with their ground state (20 atoms, 75 k-points, further k-points of its own for the field's response): 2.2 min on 16 vCPUs (AMD EPYC).", "phonopy, phonon spectrum and thermal properties from given force constants (20 atoms): 3 s on 4 vCPUs (AMD EPYC).", "phonopy, phonon density of states from given force constants (20 atoms): 2 s on 4 vCPUs (AMD EPYC).", "phonopy, phonon dispersion from given force constants (20 atoms): 2 s on 4 vCPUs (AMD EPYC).", "Together these used 24 vCPU-hours."]}}